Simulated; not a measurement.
{"formula": "Ce4Si2O7S3", "space_group": "I4_1/amd", "property": "a calculation that gave no result", "of": {"calculation": "small strains"}, "method": {"name": "small strains, for the crystal as relaxed in r²SCAN", "program": "The DFT code for the ground state"}, "notes": ["The remaining notes are on the crystal's structure and ground state.", "r²SCAN leaves the 4f electron of trivalent Ce at the Fermi level, which can make an insulator a metal. A partly filled 4f shell has several states in r²SCAN, and a calculation can end in one that is up to 0.1 eV per atom above the lowest.", "Beside the open 4f shell of trivalent Ce, Eu or Yb, the gap in r²SCAN usually opens at the 4f levels, and was 4 to 8 times too narrow in our tests on five oxides.", "r²SCAN can choose the wrong magnetic order, or give one to a crystal that really has none."], "caution": "The crystal's structure or ground state is in some doubt; see the notes after the results.", "structure": {"origin_choice": 2, "cell": {"a": 12.065, "c": 14.293}, "sites": [["Ce", "16g", 0.171, 0.421, 0.875], ["Ce", "16h", 0, 0.0127, 0.3419], ["Si", "16h", 0, 0.1266, 0.0971], ["O", "8e", 0, 0.25, 0.1446], ["O", "16h", 0, 0.025, 0.1738], ["O", "32i", 0.1173, 0.1104, 0.043], ["S", "4a", 0, 0.75, 0.125], ["S", "4b", 0, 0.25, 0.375], ["S", "16f", 0.3508, 0, 0]], "relaxed_in": "r²SCAN", "starting_structure": "a measured one from the Crystallography Open Database"}, "ground_state": {"method": "r²SCAN", "program": "dft", "energy_above_hull_meV_per_atom": 0, "magnetic_order": "antiferromagnetic", "kind_of_order_is_decided_in_this_method": false}, "notes_on_the_results": {"notes": ["It was stopped before it finished.", "The remaining notes are on the crystal's structure and ground state.", "The magnetic order is undecided, since the lowest states are too close to rank with confidence.", "The gap depends on the order: in r²SCAN and on the same k-points, another state, with a net moment of 2.0 μB per formula unit, has a gap that is 0.07 eV narrower.", "The magnetic order is in doubt, since the runs that ranked the orders may have filled the orbitals differently.", "In its magnetic order, a distortion shifts atoms by up to 0.06 Å, which is averaged out in the structure that is given."]}, "run_times": {"this_calculation": ["r²SCAN relaxation in a fixed cell, with its SCF unconverged, 9 runs (64 atoms, 60 k-points, spin-polarised): 36 to 67 min each on 16 vCPUs (Intel Xeon), summing to 7.6 h.", "r²SCAN relaxation in a fixed cell, out of memory, 6 runs (64 atoms, 60 k-points, spin-polarised): 3 to 7 s each on 32 vCPUs, summing to 29 s.", "r²SCAN relaxation in a fixed cell, 2 runs (64 atoms, 60 k-points, spin-polarised): 2.6 h (9 steps) and 3.6 h (16 steps) on 32 vCPUs (AMD EPYC).", "Together these used 318 vCPU-hours."]}}